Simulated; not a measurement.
{"formula": "Nb2Ir2GaSb", "space_group": "I-42d", "property": "point defect", "of": {"defect": "As on Sb's site"}, "method": {"name": "r²SCAN supercell at one k-point, searched from several starting structures in PBEsol, corrected for its size, and set against HSE06's band edges", "program": "VASP 6.6.1, with our DFT code for the band edges and the permittivity, and pydefect 0.10.1 for the correction"}, "notes": ["Charges from +2 to −2 were calculated, in a supercell of 60 atoms whose images lie 11.4 Å apart. There, at one mean-value k-point, away from Γ, VASP relaxed 15 defect structures with PBEsol, and then, with r²SCAN, the best at each charge that the defect held. A relaxation stops, often at its first step in the second functional, once it is predicted to gain under 4 meV more in the first or 8 meV in the second, and that gain is counted. One that runs out of steps may have up to 50 meV left. The size correction (after Kumagai and Oba) uses a static permittivity of 28, from our DFT code's perturbation theory with r²SCAN. That functional gives this crystal a direct gap of only 0.55 eV, so the permittivity is a rough one, from a coarse k-mesh that avoids the points of high symmetry.", "An electron that might trap itself beside it wasn't sought. Only the nearest neighbours are listed, so longer bonds may be left out.", "The remaining notes are on the crystal's structure and ground state.", "In an intermetallic compound, boride, carbide or silicide of a transition metal, the gap in r²SCAN can be too wide as well as too narrow."], "structure": {"cell": {"a": 6.107, "c": 12.198}, "sites": [["Nb", "8c", 0, 0, 0.2445], ["Ir", "8d", 0.2458, 0.25, 0.125], ["Ga", "4a", 0, 0, 0], ["Sb", "4b", 0, 0, 0.5]], "relaxed_in": "r²SCAN", "starting_structure": "a calculated one from the Open Quantum Materials Database"}, "values": {"host_band_gap_eV": 0.97, "stable_charges": [0], "transition_levels": [], "formation_energy_with_fermi_level_at_valence_band_top_eV": {"0": 0.12}, "formation_energy_with_fermi_level_in_mid_gap_eV": 0.12, "growth_for_these_energies": {"favours_the_defect": "most", "chemical_potentials_from_elements_at_0_K_eV": {"As": -1.2, "Sb": -1.03}, "in_equilibrium_with": ["solid Nb₂Ir₂GaAs from our own calculations"]}}, "ground_state": {"method": "r²SCAN", "program": "our DFT code", "energy_above_hull_meV_per_atom": 0, "magnetic_order": "none"}, "notes_on_the_results": {"notes": ["Aligned by the mean electrostatic potential, HSE06's valence-band top lies 0.26 eV below r²SCAN's, and its conduction-band bottom 0.17 eV above r²SCAN's, whose gap is 0.54 eV with the supercell's settings. These values leave out spin–orbit coupling, which narrows the ground state's gap by 0.02 eV. Unless it is said below, a deep level stays put while those edges move, so its depth changes by that edge's shift.", "The defect is neutral at every Fermi level, with no level in the gap.", "At a charge of 0, it has 4 Ir at 2.60 Å and 6 Nb at 3.02 to 3.09 Å, where Sb had 4 Ir at 2.66 Å and 6 Nb at 3.05 to 3.12 Å."], "on_the_method": {"known_error": "This sort of defect wasn't checked systematically, but donors' levels deeper than 0.1 eV were 0.4 eV from measured ones on average, and anion vacancies' 0.6 eV; formation energies were 0.5 eV off for Schottky and Frenkel pairs, nearly all in halides, and a like calculation of neutral oxygen vacancies was 0.8 eV off."}}, "run_times": {"this_property": ["Our DFT code, r²SCAN single point (12 atoms, 36 k-points): 15 s on 4 vCPUs (Intel Xeon).", "Our DFT code, HSE06 single point with band energies (12 atoms, 75 k-points, bands at 4 k-points): 89 s on 16 vCPUs (AMD EPYC).", "Our DFT code, r²SCAN single point with band energies (12 atoms, 75 k-points, bands at 4 k-points): 15 s on 4 vCPUs (Intel Xeon).", "Our DFT code, r²SCAN DFPT permittivity and Born charges with their ground state (12 atoms, 32 k-points): 17 min on 4 vCPUs (Intel Xeon).", "Our DFT code, r²SCAN DFPT Γ-point phonons with their ground state (12 atoms, 32 k-points): 15 min on 16 vCPUs (Intel Xeon).", "pydefect, finite-size charge corrections, 12 runs: 2 s each on 4 vCPUs (AMD EPYC), summing to 24 s.", "Its runs, timed or not, include those on the perfect crystal, and any on an element, but not those behind its hull of competing phases."]}}